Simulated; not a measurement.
{"formula": "BaSr2WN4", "space_group": "Pmn2_1", "property": "orbital make-up of the electronic states", "method": {"name": "r²SCAN, with Löwdin's projections of the states", "program": "our DFT code", "known_error": "In our tests on 61 crystals, our DFT code and VASP agreed within 0.05 eV on a centre and 1 point on a share nine times in ten, but another choice of orbitals often changes a share by 10 to 60% of itself, and typically moves a centre by 0.1 eV, or by 0.3 for an early metal's d and 0.7 for a metal's p."}, "notes": ["Our DFT code projects the states on free atoms' orbitals, made orthogonal by Löwdin's method, and our own script averages over energy, so counts and shares are approximate.", "A shell's centre is the mean energy of the middle 80% of its filled states, over all its element's atoms, and its marks are the means around their 10% and 90% points. Its count includes its share of the bonds, so a formally empty shell has one too.", "What a shell has below the lowest energy that is counted, as in the 2s bands of N, O and F, is left out, so its count can be short.", "Energies are from the valence-band top, and states are counted down to −12 eV, or −17 for Ba 5p. A shell may have gaps between its marks, so its centre is a mean and needn't be a level. Weight in a distant band can pull a mark far out, and the centre too.", "The shares of the highest filled and the lowest empty state are means over any states that are degenerate with them. Those within 0.3 eV can differ, since a flatter band nearby can outweigh that state.", "The empty d shells of Ba and Sr are projected on for the shares, and not for the counts.", "The d shells of Ba and Sr are wide enough to take in part of the neighbours' states, so their weight in the filled states can be too high.", "These states are calculated without spin–orbit coupling, which would split Ba 5p and W 5d.", "The remaining notes are on the crystal's structure and ground state.", "The gap in r²SCAN is typically 20 to 30% too narrow, by our tests."], "caution": "Some of these results are doubtful; see the notes after them.", "structure": {"cell": {"a": 8.154, "b": 6.756, "c": 5.914}, "sites": [["Ba", "2a", 0, 0.1471, 0], ["Sr", "4b", 0.244, 0.3247, 0.493], ["W", "2a", 0, 0.8125, 0.469], ["N", "2a", 0, 0.0871, 0.5277], ["N", "2a", 0, 0.794, 0.155], ["N", "4b", 0.1941, 0.6885, 0.5704]], "relaxed_in": "r²SCAN", "starting_structure": "a calculated one from the Alexandria database"}, "values": {"filled_shells": {"Ba 5p": {"electrons_per_atom": 5.9, "centre_eV": -12.03, "lower_mark_eV": -13.4, "upper_mark_eV": -11.2}, "W 5d": {"electrons_per_atom": 3.8, "centre_eV": -3.06, "lower_mark_eV": -5.4, "upper_mark_eV": -2.8}, "N 2p": {"electrons_per_atom": 4.5, "centre_eV": -1.72, "lower_mark_eV": -3.2, "upper_mark_eV": -0.3}}, "shares_within_0.3_eV_of_the_valence_band_top_percent": {"N 2p": 87, "Sr 4d": 6, "Ba 5d": 2, "the rest": 4}, "shares_within_0.3_eV_of_the_conduction_band_bottom_percent": {"Sr 4d": 20, "Ba 5d": 17, "W 5d": 8, "N 2p": 6, "the rest": 49}, "shares_of_the_highest_filled_state_percent": {"N 2p": 90, "Sr 4d": 5, "Ba 5d": 1, "the rest": 4}, "shares_of_the_lowest_empty_state_percent": {"N 2p": 2, "Ba 5d": 1, "Sr 4d": 1, "the rest": 96}}, "ground_state": {"method": "r²SCAN", "program": "our DFT code", "energy_above_hull_meV_per_atom": 82, "magnetic_order": "none"}, "notes_on_the_results": {"notes": ["The highest energy at which Ba 5p holds most of the states is −11.34 eV, and the next band begins 7.85 eV above that.", "The rest of the states lies in shells that aren't named, such as most elements' outer s, or in no orbital, as between the atoms. At the conduction-band bottom it is so large that the named shells are a poor description. Most metals' empty p shells aren't projected on, so their neighbours' counts and shares take in part of that weight.", "The remaining notes are on the crystal's structure and ground state.", "The crystal lies 82 meV per atom above another structure of this formula, one built by analogy with a form of BaCa₂WN₄, in space group Pbca."]}, "run_times": {"this_property": ["Our DFT code, r²SCAN single point with density of states, 2 runs (16 atoms, 60 k-points, 560-point k-mesh for the density of states): 51 to 56 s each on 16 vCPUs (AMD EPYC).", "Of these, the runs added for the analysis of the shells (methods run: r²SCAN) used 15 vCPU-minutes.", "Of these, the runs added for the analysis of the band edges (methods run: r²SCAN) used 14 vCPU-minutes.", "A calculation may also rest on runs that weren't added for it."]}}